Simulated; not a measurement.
{"formula": "Y3Rh3Si2", "space_group": "Pnma", "property": "plasma frequency and Fermi velocity", "method": {"name": "r²SCAN", "program": "The DFT code and BoltzTraP2 26.3.1", "known_error": "In our tests on 28 metals, its plasma frequencies missed the measured ones by 13% in the median and were mostly too high, most of all in the magnets Fe and FeSn, at 1.7 and 2.6 times the measured."}, "notes": ["BoltzTraP2 interpolated the bands from 1080 irreducible k-points. The sums over the Fermi surface are at 300 K, without spin–orbit coupling. The plasma frequency is Drude's, unscreened. All electrons are taken to have one mean free path λ, which isn't calculated. Correlations that make electrons heavier are left out."], "structure": {"cell": {"a": 7.544, "b": 14.699, "c": 5.539}, "sites": [["Y", "4c", 0.168, 0.25, 0.1099], ["Y", "8d", 0.0272, 0.1072, 0.636], ["Rh", "4c", 0.3205, 0.25, 0.5877], ["Rh", "8d", 0.1661, 0.0379, 0.1006], ["Si", "8d", 0.1248, 0.6018, 0.8713]], "relaxed_in": "r²SCAN", "starting_structure": "a calculated one from the Alexandria database"}, "values": {"plasma_frequency_eV": 1.72, "rms_fermi_velocity_1e5_m_per_s": 2.07, "resistivity_times_mean_free_path_1e-16_ohm_m2": 37.0, "lowest_plasma_frequency_eV": 1.35, "highest_plasma_frequency_eV": 2.09, "resistivity_times_mean_free_path_along_best_axis_1e-16_ohm_m2": 26.9, "resistivity_times_mean_free_path_along_worst_axis_1e-16_ohm_m2": 53.3}, "ground_state": {"method": "r²SCAN", "program": "dft", "energy_above_hull_meV_per_atom": 0, "magnetic_order": "none"}, "notes_on_the_results": {"notes": ["The plasma frequency is 2.09 eV along b, 1.63 along a and 1.35 along c, with a root mean square of 1.72. On their own k-mesh, these sums have 0.51 states per eV and atom at the Fermi level.", "The resistivity times λ is 26.9 × 10⁻¹⁶ Ω m² along b, 39.8 along a and 53.3 along c, with a harmonic mean of 37.0."]}, "run_times": {"this_property": ["r²SCAN single point with band energies, 11 runs (32 atoms, 80 k-points): from 43 s (bands at 360 k-points) to 4.3 min (bands at 320 k-points) on 16 vCPUs, summing to 23 min.", "BoltzTraP2, band interpolation and Boltzmann transport, 5 runs (32 atoms, 12 bands): from 2 s (36 irreducible k-points) to 10 s (1,080 irreducible k-points) on 4 vCPUs (AMD EPYC), summing to 20 s.", "Together these used 6.2 vCPU-hours."]}}